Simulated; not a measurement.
{"formula": "Cs2PbPuSe4", "space_group": "P2/m", "property": "effective masses", "method": {"name": "r²SCAN+rVV10 without spin–orbit coupling or phonons, as the bare bands' conductivity masses, averaged over each edge's carriers at 300 K", "program": "The DFT code and BoltzTraP2 26.3.1", "known_error": "We have no test on magnets or on bands as narrow as its electrons', whose masses depend strongly on the functional, and whose real carriers often hop as small polarons."}, "notes": ["A carrier's mass is the harmonic mean over directions.", "The distance to the next band is the least at one k-point, among the states within 0.1 eV of the edge.", "The moments are held in their order, which a real crystal may have lost at 300 K. Another order, even of nearly the same energy, can halve or double a heavy mass.", "Values are capped at 50 mₑ. A heavier mass is only rough, and the interpolation's noise can make it far too light.", "In reality an actinide's 5f bands are much changed by spin–orbit coupling and by correlation, which are left out, so the figures for any edge that is made of them are only a rough guide.", "The remaining notes are on the crystal's structure and ground state.", "A partly filled 5f shell has several states in r²SCAN, and a calculation can end in one that is up to 0.1 eV per atom above the lowest, with another gap and another ranking of the magnetic orders.", "r²SCAN puts the filled 5f levels of plutonium too high and the empty ones too low, so the real gap may be much wider than r²SCAN's.", "r²SCAN+rVV10 can choose the wrong magnetic order, or give one to a crystal that really has none."], "caution": "Some of these results are doubtful; see the notes after them.", "structure": {"cell": {"a": 7.582, "b": 4.357, "c": 8.59, "beta": 106.76}, "sites": [["Cs", "1a", 0, 0, 0], ["Cs", "1e", 0.5, 0.5, 0], ["Pb", "1f", 0, 0.5, 0.5], ["Pu", "1g", 0.5, 0, 0.5], ["Se", "2m", 0.2553, 0, 0.6908], ["Se", "2n", 0.2893, 0.5, 0.3145]], "relaxed_in": "r²SCAN+rVV10", "starting_structure": "a calculated one from the Alexandria database"}, "values": {"electron_mass_mₑ": 6.8, "electron_masses_by_direction_mₑ": {"along b": 3.4, "along [10−1]": 7.1, "at 8° from [101]": "over 50"}, "electron_density_of_states_mass_mₑ": 6.0, "effective_density_of_conduction_states_at_300_K_per_cm3": 3.6e+20, "distance_to_the_next_conduction_band_of_its_spin_eV": 0.05, "hole_mass_mₑ": 0.97, "hole_masses_by_direction_mₑ": {"at 5° from a": 0.53, "along b": 1.1, "at 5° from the normal to the ab plane": 3.1}, "hole_density_of_states_mass_mₑ": 1.1, "effective_density_of_valence_states_at_300_K_per_cm3": 2.8e+19, "distance_to_the_next_valence_band_of_its_spin_eV": 0.31}, "ground_state": {"method": "r²SCAN+rVV10", "program": "dft", "energy_above_hull_meV_per_atom": 0, "magnetic_order": "antiferromagnetic"}, "notes_on_the_results": {"notes": ["Electrons: 3.38 mₑ along b, 7.13 along [10−1] and 210 at 8° from [101], with a harmonic mean of 6.80. Their density-of-states mass, with all bands and valleys, is 5.95 mₑ. At the edge's own wavevector, the next band of its spin lies 0.08 eV higher. Among the states within 0.1 eV of the edge, that vertical distance falls to about 0.05 eV.", "The gap of these bands, 0.32 eV, is well under HSE06's, 0.77, so their edges may be other states than the real ones, or have other shapes.", "The magnetic cell is twice as large as the crystal's primitive cell. That folds the bands, so the next band can be the same one, brought from another wavevector.", "The remaining notes are on the crystal's structure and ground state.", "The ground state's moments on plutonium are the spins alone, without the orbital moments that spin–orbit coupling brings. The real moments on plutonium, and their order, may be quite different, or they may vanish."]}, "run_times": {"this_property": ["r²SCAN+rVV10 single point with band energies, 7 runs (16 atoms, 72 k-points, spin-polarised): from 74 s (bands at 33 k-points) to 12 min (bands at 320 k-points) on 16 vCPUs (AMD EPYC), summing to 27 min.", "BoltzTraP2, band interpolation and Boltzmann transport (16 atoms, 12 bands, 506 irreducible k-points): 19 s on 4 vCPUs (AMD EPYC).", "Together these used 7.3 vCPU-hours."]}}